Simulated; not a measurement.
{"formula": "Rb4MgCdPb2", "space_group": "C2/m", "property": "effective masses", "method": {"name": "r²SCAN without spin–orbit coupling or phonons, as the bare bands' conductivity masses, averaged over each edge's carriers at 300 K", "program": "The DFT code and BoltzTraP2 26.3.1", "known_error": "In our tests against HSE06 with spin–orbit coupling, r²SCAN's mean masses were 8% off for the electrons of 12 semiconductors and 13% off for the holes of nine, which were mostly too light."}, "notes": ["A carrier's mass is the harmonic mean over directions.", "The distance to the next band is the least at one k-point, among the states within 0.1 eV of the edge.", "A density-of-states mass gives the effective density of states at 300 K, and can lie under the conductivity mass where a band isn't parabolic.", "Spin–orbit coupling on its heavy atoms can change the masses markedly.", "Coordinates of k are in the reciprocal axes of the conventional cell.", "The remaining notes are on the crystal's structure and ground state.", "Without spin–orbit coupling, the gap in r²SCAN of a compound of Pb, Bi or Po can be far wider than the real one, as it is in PbTe and Bi₂Te₃."], "structure": {"cell": {"a": 8.952, "b": 11.587, "c": 6.71, "beta": 89.97}, "sites": [["Rb", "8j", 0.1413, 0.3292, 0.2537], ["Mg", "2a", 0, 0, 0], ["Cd", "2c", 0, 0, 0.5], ["Pb", "4i", 0.2567, 0, 0.2473]], "relaxed_in": "r²SCAN", "starting_structure": "a calculated one from the Open Quantum Materials Database"}, "values": {"electron_mass_mₑ": 0.22, "electron_masses_by_direction_mₑ": {"at 13° from c": 0.16, "along b": 0.2, "at 13° from the normal to the bc plane": 0.39}, "electron_density_of_states_mass_mₑ": 0.19, "effective_density_of_conduction_states_at_300_K_per_cm3": 2e+18, "conduction_bottom_at": "Γ", "distance_to_the_next_conduction_band_eV": 0.03, "hole_mass_mₑ": 1.2, "hole_masses_by_direction_mₑ": {"along b": 0.65, "at 18° from the normal to the ab plane": 1.4, "at 18° from a": 3.8}, "hole_density_of_states_mass_mₑ": 1.5, "effective_density_of_valence_states_at_300_K_per_cm3": 4.7e+19, "valence_top_at": "zone-boundary point k = (0, 1, 0)", "distance_to_the_next_valence_band_eV": 0.26}, "ground_state": {"method": "r²SCAN", "program": "dft", "energy_above_hull_meV_per_atom": 0, "magnetic_order": "none"}, "run_times": {"this_property": ["r²SCAN single point with band energies (8 atoms, 75 k-points, bands at 44 k-points): 22 s on 4 vCPUs (Intel Xeon).", "r²SCAN single point with band energies, 5 runs (8 atoms, 75 k-points): from 9 s (bands at 110 k-points) to 16 s (bands at 320 k-points) on 16 vCPUs (AMD EPYC), summing to 59 s.", "BoltzTraP2, band interpolation and Boltzmann transport (8 atoms, 6 bands, 673 irreducible k-points): 24 s on 4 vCPUs (AMD EPYC).", "Together these used 19 vCPU-minutes."]}}